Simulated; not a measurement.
{"formula": "C10H10N2O8S2Zn", "space_group": "P-1", "property": "band gap under pressure", "method": {"name": "r²SCAN+rVV10, from cells of slightly less and more volume with the shape and atoms relaxed, at 0 K", "program": "dft", "known_error": "In our tests of r²SCAN on nine mostly stiff crystals without moments, the gap's dE/d ln V was on average 1.0 eV from the measured one and its dE/dP 7 meV per GPa, though a soft crystal's error per GPa can be many times that."}, "notes": ["Its molecules, chains or layers are only weakly bound to one another, so the modulus, and any slope per GPa, is rough.", "The remaining notes are on the crystal's structure and ground state.", "The gap in r²SCAN+rVV10 is typically 20 to 30% too narrow, by our tests."], "values": {"gap_slope_with_pressure_meV_per_GPa": 62.4, "gap_slope_with_log_volume_eV": -1.19, "least_direct_gap_slope_with_log_volume_eV": -1.1, "hydrostatic_bulk_modulus_GPa": 19.1}, "structure": {"cell": {"a": 8.343, "b": 8.726, "c": 10.064, "alpha": 77.25, "beta": 67.26, "gamma": 87.24}, "sites": [["N", "2i", 0.0019, 0.2057, 0.1809], ["N", "2i", 0.2693, 0.4369, 0.2064], ["H", "2i", 0.0471, 0.6809, 0.8219], ["H", "2i", 0.0505, 0.1336, 0.5789], ["H", "2i", 0.1214, 0.6859, 0.4274], ["H", "2i", 0.1445, 0.8595, 0.5952], ["H", "2i", 0.1411, 0.2606, 0.9561], ["H", "2i", 0.2124, 0.4116, 0.4291], ["H", "2i", 0.2531, 0.752, 0.958], ["H", "2i", 0.2554, 0.9913, 0.9515], ["H", "2i", 0.3157, 0.3227, 0.208], ["H", "2i", 0.3366, 0.4753, 0.9801], ["Zn", "2i", 0.4831, 0.2405, 0.5397], ["C", "2i", -0.003, 0.0504, 0.6836], ["C", "2i", 0.0523, 0.899, 0.6897], ["C", "2i", 0.1088, 0.1678, 0.0547], ["C", "2i", 0.1155, 0.9052, 0.188], ["C", "2i", 0.1606, 0.6438, 0.3267], ["C", "2i", 0.1687, 0.018, 0.0551], ["C", "2i", 0.1722, 0.7424, 0.1931], ["C", "2i", 0.211, 0.4912, 0.3305], ["C", "2i", 0.2377, 0.6819, 0.0656], ["C", "2i", 0.2852, 0.5278, 0.0757], ["O", "2i", 0.1211, 0.5033, 0.8223], ["O", "2i", 0.2757, 0.3359, 0.6584], ["O", "2i", 0.3105, 0.6195, 0.5719], ["O", "2i", 0.3559, 0.9059, 0.7371], ["O", "2i", 0.3654, 0.1608, 0.4335], ["O", "2i", 0.3973, 0.1502, 0.1879], ["O", "2i", 0.3959, 0.9099, 0.3612], ["O", "2i", 0.4356, 0.4868, 0.7467], ["S", "2i", 0.2885, 0.4873, 0.703], ["S", "2i", 0.456, 0.0806, 0.3072]], "relaxed_in": "r²SCAN+rVV10", "starting_structure": "a measured one from the Crystallography Open Database"}, "ground_state": {"method": "r²SCAN+rVV10", "program": "dft", "energy_above_hull_meV_per_atom": 193, "band_gap_eV": 2.78, "magnetic_order": "none"}, "notes_on_the_results": {"notes": ["With 2% less and more volume (steps of 0.02 in ln V), and the shape and atoms relaxed, the pressure changes by +0.41 and −0.35 GPa, which is a bulk modulus of 19.1 GPa. Each 1% of volume changes a by 0.50%, b by 0.19% and c by 0.40%, and the angles too.", "The r²SCAN+rVV10 gap changes by +23 meV when squeezed and by −24 meV when stretched, so dE/d ln V is −1.19 eV and dE/dP is 62.4 meV per GPa.", "The least direct gap changes by +21 meV when squeezed and by −23 meV when stretched, so its dE/d ln V is −1.10 eV and its dE/dP is 57.7 meV per GPa."]}, "run_times": {"this_property": ["r²SCAN+rVV10 relaxation in a fixed cell, 11 runs (66 atoms, 72 k-points): from 50 s (4 steps) to 4.2 min (7 steps) on 16 vCPUs, summing to 24 min.", "r²SCAN+rVV10 single point with band energies, 3 runs (66 atoms, 18 k-points): from 26 s (bands at 68 k-points) to 56 s (bands at 65 k-points) on 16 vCPUs (Intel Xeon), summing to 2.1 min.", "Together these used 6.9 vCPU-hours."]}}